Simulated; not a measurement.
{"formula": "Sr6Ir2In", "space_group": "Immm", "property": "Mössbauer parameters", "of": {"nucleus": "193Ir"}, "method": {"name": "r²SCAN", "program": "dft", "known_error": "These runs use the DFT code's usual PAW data, as the ground state did."}, "notes": ["The hyperfine field rests on the calculated magnetic order, leaves out its orbital and dipolar parts, which can be as large, and isn't given as a value. It has hardly been tested at this nucleus, and may be several times off.", "Spin–orbit coupling is left out, which can move the gradients at and beside Ir and In. In our tests it moved some heavy elements' by next to nothing, and Bi's in Bi₂Se₃ by over half.", "The gradients are those of the magnetic state, whose order, uneven filling of the orbitals or slight distortion can give a site a gradient or an asymmetry that the structure's symmetry forbids.", "The remaining notes are on the crystal's structure and ground state.", "r²SCAN can give a metal moments that are too large, or that the real one lacks, and can choose the wrong order."], "structure": {"cell": {"a": 10.417, "b": 10.357, "c": 11.369}, "sites": [["Sr", "8l", 0, 0.2914, 0.232], ["Sr", "8m", 0.1908, 0, 0.1751], ["Sr", "8n", 0.2903, 0.3166, 0], ["Ir", "4g", 0, 0.1239, 0], ["Ir", "4i", 0, 0, 0.3897], ["In", "2b", 0, 0.5, 0.5], ["In", "2d", 0.5, 0, 0.5]], "relaxed_in": "r²SCAN", "starting_structure": "a calculated one from the Alexandria database"}, "values": {"sites": {"Ir1": {"isomer_shift_mm_per_s": 1.78, "quadrupole_splitting_mm_per_s": null, "contact_hyperfine_field_T": null}, "Ir2": {"isomer_shift_mm_per_s": 1.93, "quadrupole_splitting_mm_per_s": 0.88, "Vzz_1e21_V_per_m2": 5.71, "asymmetry": 0.06, "Vzz_axis": "along c (towards a neighbouring Ir)", "contact_hyperfine_field_T": null}}, "mean_isomer_shift_mm_per_s": 1.86}, "ground_state": {"method": "r²SCAN", "program": "dft", "energy_above_hull_meV_per_atom": 62, "magnetic_order": "ferromagnetic"}, "notes_on_the_results": {"notes": ["The parameters are for atoms at rest. Velocities are for the γ ray of 73 keV. The splitting has the sign of eQVzz, for the ground level's tabulated quadrupole moment Q of +751 mb (Stone, IAEA, INDC(NDS)-0833, 2021). A site's number counts its element's sites in the structure's order.", "At Ir1 the quadrupole splitting comes out as 0.28 mm/s in size. That isn't given as a value, since a coarser mesh of k-points changes it by 0.11 mm/s.", "At Ir1 the calculation gives a contact hyperfine field of +26.3 T, counted as positive along the crystal's net spin moment.", "At Ir2 the calculation gives a contact hyperfine field of +56.5 T, counted as positive along the crystal's net spin moment.", "By Löwdin's projections in the DFT code, Ir2's d orbitals hold 8.26 electrons, and dxy + dx²−y² − (dxz + dyz)/2 − dz² is +0.27, with z along the axis of Vzz. These counts move charge from anions to cations, so they compare only between sites with like neighbours, and to about 0.03 electron. A positive imbalance makes Vzz more positive, but uneven p orbitals, which aren't counted, often outweigh it.", "The isomer shift is against Ir metal, from the density at the nucleus by a straight line that is fitted to the measured shifts of 7 sites. So few sites make the known error itself unsure, and five of them are complex ions, which we calculated in salts of our own choice.", "The remaining notes are on the crystal's structure and ground state.", "Spin–orbit coupling takes the ground state's density of states at the Fermi level from 0.39 to 0.51 per eV per atom."]}, "run_times": {"this_property": ["r²SCAN single point with electric field gradients (18 atoms, 288 k-points, spin-polarised): 3.4 min on 16 vCPUs (Intel Xeon).", "r²SCAN single point with electric field gradients on a coarser k-mesh as a check (18 atoms, 192 k-points, spin-polarised): 2.0 min on 16 vCPUs (Intel Xeon).", "r²SCAN single point (18 atoms, 192 k-points, spin-polarised): 1.7 min on 16 vCPUs (Intel Xeon).", "Together these used 1.9 vCPU-hours."]}}